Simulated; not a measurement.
{"formula": "LaAuSn", "space_group": "F-43m", "property": "piezoelectric response", "method": {"name": "r²SCAN, from the Berry phases and stresses of strained cells, the Born charges and the vibrations at Γ, at 0 K", "program": "dft", "known_error": "In our tests of r²SCAN on three crystals like wurtzite, d₃₃ was 2 to 20% from the measured one, and a soft crystal's coefficients, or those whose electrons' and atoms' parts largely cancel, can be much further off."}, "notes": ["The coefficients are the independent ones of one domain, in Voigt's notation, with x along a and y in the plane of a and b. e is for a held strain, and d for a free crystal. Both change sign in the inverted crystal.", "The remaining notes are on the crystal's structure and ground state.", "The ground state's two gaps alone don't show whether spin–orbit coupling has inverted the bands.", "In an intermetallic compound, boride, carbide or silicide of a transition metal, the gap in r²SCAN can be too wide as well as too narrow.", "With spin–orbit coupling a gap in r²SCAN is usually too narrow, unless the bands are inverted, so it needn't be nearer the real one than the gap without."], "caution": "Some of these results are doubtful; see the notes after them.", "values": {"largest_longitudinal_e_C_per_m2": 0.39, "largest_longitudinal_d_pC_per_N": 7.5, "largest_shear_d_pC_per_N": 13.1, "size_of_hydrostatic_d_pC_per_N": 0.0, "largest_longitudinal_g_mV_m_per_N": 31.9, "largest_thickness_coupling_k2_percent": 0.6, "largest_shear_thickness_coupling_k2_percent": 1.9, "largest_clamped_film_e31f_C_per_m2": 0.46, "largest_harvesting_figure_GPa": 0.91, "e_C_per_m2": {"e14": 0.33}, "d_pC_per_N": {"d14": 13.1}, "elastic_constants_GPa": {"C11": 128, "C12": 49.1, "C44": 25.6}}, "structure": {"cell": {"a": 6.967}, "sites": [["La", "4a", 0, 0, 0], ["Au", "4c", 0.25, 0.25, 0.25], ["Sn", "4b", 0.5, 0.5, 0.5]], "relaxed_in": "r²SCAN", "starting_structure": "a calculated one from the Open Quantum Materials Database"}, "ground_state": {"method": "r²SCAN", "program": "dft", "energy_above_hull_meV_per_atom": 0, "magnetic_order": "none"}, "notes_on_the_results": {"notes": ["The longitudinal e is largest in size along [111], at +0.39 C/m². Of that, +0.11 comes from the electrons with the atoms held, and +0.28 from the atoms' shifts, to which the vibration at 136 cm⁻¹ (62% La and 33% Sn, by kinetic energy) gives +0.26.", "A plate's most nearly longitudinal thickness vibration has a coupling k² of up to 0.6%, with the plate's normal along [111]. Along it, the static permittivity with the cell held is 26.1, and the stiffness against stretching is 110 GPa. A shear thickness vibration's k² is up to 1.9%, with the normal along [110]. Its motion is along (x, y, z) = (0.00, 0.00, 1.00), with an e of 0.33 C/m² in size and a stiffness at zero field of 25.6 GPa. The static permittivity along that normal is 26.1.", "In a film that its substrate holds in the plane, the transverse coefficient e₃₁,f, which is the charge on its faces for a stretch in the plane, is up to 0.46 C/m² in size, with the film's normal along (x, y, z) = (0.43, 0.43, 0.80). With that normal, e₃₁,f is −0.46 C/m² for a stretch along (x, y, z) = (0.71, −0.71, 0.00), against −0.19 for one across that. Of the −0.46, −0.13 comes from the electrons with the atoms held, and −0.33 from the atoms' shifts, to which the vibration at 136 cm⁻¹ (62% La and 33% Sn, by kinetic energy) gives −0.32. The harvesting figure e₃₁,f²/ε is up to 0.91 GPa, with the normal along (x, y, z) = (0.43, 0.43, 0.80), where the film's relative permittivity is 26.4.", "In size, the largest longitudinal d is 7.5 pC/N, along [111]. The largest voltage coefficient g of a plate with electrodes on its faces, which is d over the free crystal's permittivity, both along its normal, is 31.9 mV m/N, along [111]. The largest shear coefficient of any cut is 13.1 pC/N in size, with the field along [001], and the shear in the plane normal to the field. The crystal isn't polar, so an equal pressure on all sides gives no polarisation.", "A run warned that its k-mesh is coarse for the Berry phase, since the states at two neighbouring points overlap by only 0.70. So e and the figures that follow from it may be off, by an amount that we haven't tested.", "Spin–orbit coupling more than halves the gap in r²SCAN, so these values, which leave it out, may be far off."]}, "run_times": {"this_property": ["r²SCAN DFPT Γ-point phonons, permittivity and Born charges with their ground state (3 atoms, 432 k-points, 22×22×22 k-mesh for the density and further k-points of its own for the field's response): 43 s on 4 vCPUs (AMD EPYC).", "r²SCAN single point with Berry-phase polarisation, 3 runs (3 atoms, 9×9×9 k-mesh): 7 to 60 s each on 4 vCPUs, summing to 2.0 min.", "Together these used 11 vCPU-minutes."]}}